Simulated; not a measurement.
{"formula": "C6H5ClIN", "space_group": "P2_12_12_1", "property": "electric field gradients and quadrupole couplings", "method": {"name": "r²SCAN+rVV10", "program": "dft", "known_error": "In our tests on 74 crystals, 83 quadrupole couplings of various elements lay typically 10% from the measured ones, and within 25% four times in five, though small ones can be far off."}, "notes": ["The gradients are for atoms at rest. Vzz is the tensor's principal value of largest size. A coupling is the size of eQVzz/h, for the isotope's tabulated quadrupole moment Q (Stone, IAEA, INDC(NDS)-0833, 2021). A site's number counts its element's sites in the structure's order.", "Spin–orbit coupling is left out, which can move the gradients at and beside I. In our tests it moved some heavy elements' by next to nothing, and Bi's in Bi₂Se₃ by over half.", "Our tests had no ²H, and no ¹⁴N in a molecule. Where water or a CH₃, NH₃ or NH₄ group turns, a measured coupling is an average, and can be far smaller.", "The remaining notes are on the crystal's structure and ground state.", "In a crystal of molecules, the gap in r²SCAN+rVV10 was typically 35 to 45% narrower than by G₀W₀ in our tests."], "caution": "Some of these results are doubtful; see the notes after them.", "structure": {"cell": {"a": 4.093, "b": 11.256, "c": 15.711}, "sites": [["C", "4a", 0.0227, 0.0363, 0.4771], ["C", "4a", 0.0422, 0.5929, 0.1685], ["C", "4a", 0.0789, 0.1171, 0.412], ["C", "4a", 0.1511, 0.4305, 0.0364], ["C", "4a", 0.2142, 0.4892, 0.1847], ["C", "4a", 0.2333, 0.5906, 0.6191], ["H", "4a", 0.0933, 0.6708, 0.631], ["H", "4a", 0.1134, 0.711, 0.4862], ["H", "4a", 0.2161, 0.1977, 0.4236], ["H", "4a", 0.19, 0.5286, 0.7477], ["H", "4a", 0.2012, 0.3773, 0.9133], ["N", "4a", 0.1985, 0.3457, 0.9737], ["I", "4a", 0.2032, 0.0791, 0.5983], ["Cl", "4a", 0.0203, 0.1962, 0.2505]], "relaxed_in": "r²SCAN+rVV10", "starting_structure": "a measured one from the Crystallography Open Database"}, "values": {"sites": {"C1": {"Vzz_1e21_V_per_m2": 2.67, "asymmetry": 0.8}, "C2": {"Vzz_1e21_V_per_m2": 3.39, "asymmetry": 0.85}, "C3": {"Vzz_1e21_V_per_m2": 2.35, "asymmetry": 0.26}, "C4": {"Vzz_1e21_V_per_m2": -2.27, "asymmetry": 0.82}, "C5": {"Vzz_1e21_V_per_m2": 2.66, "asymmetry": 0.19}, "C6": {"Vzz_1e21_V_per_m2": 1.84, "asymmetry": 0.36}, "H1": {"Vzz_1e21_V_per_m2": 2.85, "asymmetry": 0.08, "isotope": "2H", "quadrupole_coupling_size_MHz": 0.197, "highest_NQR_line_MHz": 0.152}, "H2": {"Vzz_1e21_V_per_m2": 3.25, "asymmetry": 0.18, "isotope": "2H", "quadrupole_coupling_size_MHz": 0.225, "highest_NQR_line_MHz": 0.178}, "H3": {"Vzz_1e21_V_per_m2": 2.85, "asymmetry": 0.08, "isotope": "2H", "quadrupole_coupling_size_MHz": 0.197, "highest_NQR_line_MHz": 0.152}, "H4": {"Vzz_1e21_V_per_m2": 2.86, "asymmetry": 0.07, "isotope": "2H", "quadrupole_coupling_size_MHz": 0.198, "highest_NQR_line_MHz": 0.152}, "H5": {"Vzz_1e21_V_per_m2": 3.62, "asymmetry": 0.16, "isotope": "2H", "quadrupole_coupling_size_MHz": 0.25, "highest_NQR_line_MHz": 0.198}, "N": {"Vzz_1e21_V_per_m2": -8.33, "asymmetry": 0.31, "isotope": "14N", "quadrupole_coupling_size_MHz": 4.12, "highest_NQR_line_MHz": 3.41}, "I": {"Vzz_1e21_V_per_m2": 108, "asymmetry": 0.05, "isotope": "127I", "quadrupole_coupling_size_MHz": 1803, "highest_NQR_line_MHz": 540}, "Cl": {"Vzz_1e21_V_per_m2": 34.5, "asymmetry": 0.07, "Vzz_axis": "towards a neighbouring C", "isotope": "35Cl", "quadrupole_coupling_size_MHz": 68.1, "highest_NQR_line_MHz": 34.1}}}, "ground_state": {"method": "r²SCAN+rVV10", "program": "dft", "energy_above_hull_meV_per_atom": 293, "magnetic_order": "none"}, "notes_on_the_results": {"notes": ["Among the atoms of Cl, Vzz lies along 4 different directions.", "By Löwdin's projections, Cl's p orbital along the axis of Vzz holds 1.28 electrons, and the two across it 1.94 each on average. These counts move charge from anions to cations, so they compare only between sites with like neighbours, and to about 0.03 electron. In our tests such counts followed large changes of a gradient, but not always those of about 10%.", "Where the asymmetry is near 1, Vzz's sign and axis say little."]}, "run_times": {"this_property": ["r²SCAN+rVV10 single point with electric field gradients (56 atoms, 60 k-points): 28 s on 16 vCPUs (Intel Xeon).", "r²SCAN+rVV10 single point (56 atoms, 60 k-points): 61 s on 16 vCPUs (Intel Xeon).", "Together these used 24 vCPU-minutes."]}}